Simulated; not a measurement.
{"formula": "MgTi3Zn4", "space_group": "Pmmm", "property": "plasma frequency and Fermi velocity", "method": {"name": "r²SCAN", "program": "The DFT code and BoltzTraP2 26.3.1", "known_error": "In our tests on 28 metals, its plasma frequencies missed the measured ones by 13% in the median and were mostly too high, most of all in the magnets Fe and FeSn, at 1.7 and 2.6 times the measured."}, "notes": ["BoltzTraP2 interpolated the bands from 2496 irreducible k-points. The sums over the Fermi surface are at 300 K, without spin–orbit coupling. The plasma frequency is Drude's, unscreened. All electrons are taken to have one mean free path λ, which isn't calculated. Correlations that make electrons heavier are left out.", "These are the figures of the magnetic order that is given, and can change much with that order.", "The remaining notes are on the crystal's structure and ground state.", "r²SCAN can give a metal moments that are too large, or that the real one lacks, and can choose the wrong order."], "structure": {"cell": {"a": 3.266, "b": 4.37, "c": 8.774}, "sites": [["Mg", "1a", 0, 0, 0], ["Ti", "1c", 0, 0, 0.5], ["Ti", "2r", 0, 0.5, 0.2533], ["Zn", "1f", 0.5, 0.5, 0], ["Zn", "1h", 0.5, 0.5, 0.5], ["Zn", "2s", 0.5, 0, 0.2537]], "relaxed_in": "r²SCAN", "starting_structure": "a calculated one from the Alexandria database"}, "values": {"plasma_frequency_eV": 2.21, "rms_fermi_velocity_1e5_m_per_s": 2.87, "resistivity_times_mean_free_path_1e-16_ohm_m2": 31.2, "lowest_plasma_frequency_eV": 1.41, "highest_plasma_frequency_eV": 3.26, "resistivity_times_mean_free_path_along_best_axis_1e-16_ohm_m2": 15.2, "resistivity_times_mean_free_path_along_worst_axis_1e-16_ohm_m2": 68.7}, "ground_state": {"method": "r²SCAN", "program": "dft", "energy_above_hull_meV_per_atom": 53, "magnetic_order": "antiferromagnetic"}, "notes_on_the_results": {"notes": ["The plasma frequency is 3.26 eV along a, 1.42 along c and 1.41 along b, with a root mean square of 2.21. On their own k-mesh, these sums have 0.35 states per eV and atom at the Fermi level.", "The resistivity times λ is 15.2 × 10⁻¹⁶ Ω m² along a, 63.3 along c and 68.7 along b, with a harmonic mean of 31.2."]}, "run_times": {"this_property": ["r²SCAN single point with band energies, 13 runs (16 atoms, 352 k-points, spin-polarised): from 38 s (bands at 165 k-points) to 92 s (bands at 486 k-points) on 16 vCPUs (AMD EPYC), summing to 14 min.", "BoltzTraP2, band interpolation and Boltzmann transport, 5 runs (16 atoms, 18 bands): from 3 s (65 irreducible k-points) to 44 s (2,496 irreducible k-points) on 4 vCPUs (AMD EPYC), summing to 65 s.", "Together these used 3.9 vCPU-hours."]}}